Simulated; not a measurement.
{"formula": "LaRh2GeN", "space_group": "Cmcm", "property": "Bader charges", "method": {"name": "r²SCAN, with Bader's analysis of the density", "program": "our DFT code", "known_error": "In our tests on over 100 crystals, our DFT code's and VASP's mean charges of an element differed by 0.01 e in the median, and by about 0.3 e at most, in perchlorates, where our DFT code's match a calculation with all the electrons."}, "notes": ["A Bader charge is not an oxidation state: in a salt it's usually smaller, and in an alloy it also counts how the atoms share the space.", "Our own script averages the atoms' charges, and gives any maximum of the density on a bond between two like atoms of a non-metal or metalloid to those atoms.", "Electrons between the atoms, as in an electride, count as an atom's unless the density has a maximum there."], "structure": {"cell": {"a": 3.73, "b": 12.014, "c": 7.248}, "sites": [["La", "4c", 0, 0.4633, 0.25], ["Rh", "8f", 0, 0.1648, 0.0479], ["Ge", "4c", 0, 0.7314, 0.25], ["N", "4a", 0, 0, 0]], "relaxed_in": "r²SCAN", "starting_structure": "a calculated one from the Alexandria database"}, "values": {"mean_charges_e": {"La": 1.73, "Rh": -0.27, "Ge": 0.18, "N": -1.37}, "mean_basin_volumes_Å3": {"La": 19.3, "Rh": 17.6, "Ge": 14.9, "N": 11.9}}, "ground_state": {"method": "r²SCAN", "program": "our DFT code", "energy_above_hull_meV_per_atom": 74, "magnetic_order": "none"}, "run_times": {"this_property": ["Our DFT code, r²SCAN single point with Bader charges (10 atoms, 540 k-points): 37 s on 4 vCPUs (Intel Xeon)."]}}